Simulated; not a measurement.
{"formula": "ScZrNi2Al4", "space_group": "Amm2", "property": "optical response and colour of a metal", "method": {"name": "r²SCAN", "program": "dft", "known_error": "In our tests on 21 metals, its reflectance near 633 nm missed the measured one by 4 percentage points in the median, but by 19 to 28 in copper, TiN and AuAl₂, and in an earlier test by 38 in VN."}, "notes": ["The spectrum is that of independent particles, without local fields or spin–orbit coupling. The free electrons' damping isn't calculated, but taken as 0.1 eV. The transitions between bands are smeared by 0.1 eV, and their lifetimes, which would smooth peaks and dips, are left out.", "A reflectance is a flat surface's at normal incidence, and the colour is that of its mirror reflection in daylight. They and ε are means over polarisations. The film is free-standing and has that mean ε, and the sunlight is AM1.5G. The sphere is far smaller than the wavelength, and a value for a range is a mean over photon energy.", "The lowest plasmon is taken as the first energy at which ε₁ rises through zero with an ε₂ under 2, or under 5 if that zero is sharp. The strongest peak of energy loss can lie far higher. Over 8 eV ε₁ often grazes zero, so the plasmon can be many eV wide, and another zero could have counted. Its energy hasn't been tested against measurement."], "values": {"unscreened_plasma_energy_of_free_electrons_eV": 3.32, "least_unscreened_plasma_energy_over_polarisations_eV": 1.66, "polarisation_of_plasmon_and_onset": "along b", "lowest_plasmon_eV": 16.17, "interband_onset_eV": null, "reflectance_percent": {"450 nm": 46, "550 nm": 53, "633 nm": 54, "650 nm": 55}, "permittivity_at_633_nm": {"ε1": 0.13, "ε2": 21}, "interband_ε2": {"0.5 eV": 21, "0.75 eV": 23, "1 eV": 31, "1.25 eV": 36, "1.5 eV": 33, "2 eV": 21, "3 eV": 12, "5 eV": 11}, "colour_CIELAB": {"L*": 78, "a*": -1, "b*": 7, "C*": 7}, "sunlight_absorbed_by_an_opaque_piece_percent": 45, "daylight_through_a_10_nm_film_percent": 24, "width_of_hyperbolic_range_eV": 0.01, "absorption_of_a_small_sphere_in_water_um2_per_um3": {"400 to 700 nm": 16, "700 to 1350 nm": 4.1}, "mean_interband_ε2_from_800_to_2500_nm": 29}, "structure": {"cell": {"a": 6.525, "b": 4.03, "c": 9.535}, "sites": [["Sc", "2a", 0, 0, 0], ["Zr", "2b", 0.5, 0, 0.1354], ["Ni", "2a", 0, 0, 0.2751], ["Ni", "2b", 0.5, 0, 0.8602], ["Al", "4c", 0.2007, 0, 0.7132], ["Al", "4c", 0.3005, 0, 0.4229]], "relaxed_in": "r²SCAN", "starting_structure": "a calculated one from the Open Quantum Materials Database"}, "ground_state": {"method": "r²SCAN", "program": "dft", "energy_above_hull_meV_per_atom": 0, "magnetic_order": "none"}, "notes_on_the_results": {"notes": ["The free electrons' plasma energy is 3.32 eV (1.7 along a, 3.9 along b and 3.9 along c). The plasmon is given for light polarised along b, where the crystal conducts best. That polarisation's ε₁ first rises through zero at 0.82 eV, but with an ε₂ of 24 that is too damped to count as a plasmon. The lowest zero that is sharp, or has little loss, is the plasmon at 16.17 eV.", "Up to 8 eV, the mean ε₂ of the transitions between bands has a local peak of 36 at 1.3 eV. For light polarised along b, the ε₂ of the transitions between bands is already over 1 at 0.3 eV, the lowest energy that is looked at, so no onset is given. A clear window, in which it stays under 1 just above the plasmon, is looked for only where the plasmon lies under 5 eV.", "At 633 nm, by axis, ε is 2.2 + 24i along a, −0.37 + 16i along b and −1.5 + 24i along c. Depending on the polarisation, it reflects 55% along a, 51% along b and 58% along c, a contrast of 7 points.", "The absorption of a small sphere of it in water has no strong, clear peak between 0.5 and 5 eV, but rises to 47 μm² per μm³ by 5 eV. The sphere's plasmon needs ε₁ near −3.5 and a small ε₂.", "From 1.87 eV to 3.91 eV, ε₁ is negative for one polarisation and positive for another, and that is the widest of several such stretches. But to count as hyperbolic it has to be larger in size than ε₂ in both, and no such range is 0.05 eV wide. Within that stretch it comes nearest at 3.47 eV, where ε is −4.7 + 12i along a, 5.5 + 14i along b and 2.0 + 11i along c."]}, "run_times": {"this_property": ["r²SCAN single point with independent-particle optics (8 atoms, 540 k-points, 59 empty bands): 36 min on 4 vCPUs (AMD EPYC)."]}}